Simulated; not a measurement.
{"formula": "IrSi3As2", "space_group": "P1", "property": "Bader charges", "method": {"name": "r²SCAN, with Bader's analysis of the density", "program": "our DFT code", "known_error": "In our tests on over 100 crystals, our DFT code's and VASP's mean charges of an element differed by 0.01 e in the median, and by about 0.3 e at most, in perchlorates, where our DFT code's match a calculation with all the electrons."}, "notes": ["Sites are numbered by element in the order of the structure's list, and are given only where an element's atoms differ by 0.05 e or more.", "A Bader charge is not an oxidation state: in a salt it's usually smaller, and in an alloy it also counts how the atoms share the space.", "Our own script averages the atoms' charges, and gives any maximum of the density on a bond between two like atoms of a non-metal or metalloid to those atoms.", "The values leave out spin–orbit coupling."], "values": {"mean_charges_e": {"Ir": -1.23, "Si": 1.05, "As": -0.96}, "charges_of_unlike_sites_e": {"Ir1": -1.27, "Ir2": -1.19, "Si1": 1.22, "Si2": 1.13, "Si3": 1.05, "Si4": 0.98, "Si5": 0.55, "Si6": 1.38, "As1": -1.0, "As2": -1.09, "As3": -0.84, "As4": -0.91}, "mean_basin_volumes_Å3": {"Ir": 22.5, "Si": 13.1, "As": 23.3}}, "structure": {"cell": {"a": 5.238, "b": 5.674, "c": 7.8, "alpha": 95.21, "beta": 93.18, "gamma": 109.23}, "sites": [["Ir", "1a", 0, 0, 0], ["Ir", "1a", 0.1196, 0.2443, 0.3828], ["Si", "1a", 0.1813, 0.7379, 0.8231], ["Si", "1a", 0.3413, 0.0176, 0.2135], ["Si", "1a", 0.4602, 0.2862, 0.6214], ["Si", "1a", 0.7108, 0.6155, 0.0764], ["Si", "1a", 0.7798, 0.2522, 0.1608], ["Si", "1a", 0.8189, 0.8866, 0.481], ["As", "1a", 0.3138, 0.3953, 0.891], ["As", "1a", 0.428, 0.6596, 0.2976], ["As", "1a", 0.6249, 0.975, 0.7415], ["As", "1a", 0.9145, 0.5299, 0.5617]], "relaxed_in": "r²SCAN", "starting_structure": "a calculated one from the Alexandria database"}, "ground_state": {"method": "r²SCAN", "program": "our DFT code", "energy_above_hull_meV_per_atom": 75, "magnetic_order": "none"}, "notes_on_the_results": {"notes": ["The remaining notes are on the crystal's structure and ground state.", "At its size, the gap in r²SCAN is typically 20 to 40% too narrow, by our tests, and can be under half the real one."]}, "run_times": {"this_property": ["Our DFT code, r²SCAN single point with Bader charges (12 atoms, 196 k-points): 22 s on 16 vCPUs (AMD EPYC)."]}}